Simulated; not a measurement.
{"formula": "Ag3Au4Ga2", "space_group": "C2/m", "property": "Mössbauer parameters", "of": {"nucleus": "197Au"}, "method": {"name": "r²SCAN", "program": "dft", "known_error": "Those of linear gold(I) were 11 to 38% too small, and those of square-planar gold(III) up to 1.9 mm/s off, most of all where the measured one is near zero."}, "notes": ["Spin–orbit coupling is left out, which can move the gradients at and beside Au. In our tests it moved some heavy elements' by next to nothing, and Bi's in Bi₂Se₃ by over half.", "Where the asymmetry is near 1, the signs and Vzz's axis say little."], "structure": {"cell": {"a": 9.749, "b": 4.587, "c": 8.505, "beta": 125.65}, "sites": [["Ag", "2a", 0, 0, 0], ["Ag", "4i", 0.0086, 0, 0.6709], ["Au", "4i", 0.323, 0, 0.3911], ["Au", "4i", 0.3506, 0, 0.061], ["Ga", "4i", 0.3262, 0, 0.7206]], "relaxed_in": "r²SCAN", "starting_structure": "a calculated one from the Alexandria database"}, "values": {"sites": {"Au1": {"isomer_shift_mm_per_s": null, "quadrupole_splitting_mm_per_s": 0.94, "Vzz_1e21_V_per_m2": 7.98, "asymmetry": 0.83, "Vzz_axis": "towards a neighbouring Ga"}, "Au2": {"isomer_shift_mm_per_s": null, "quadrupole_splitting_mm_per_s": 1.06, "Vzz_1e21_V_per_m2": 9.16, "asymmetry": 0.75, "Vzz_axis": "along c (towards a neighbouring Ga)"}}}, "ground_state": {"method": "r²SCAN", "program": "dft", "energy_above_hull_meV_per_atom": 15, "magnetic_order": "none"}, "notes_on_the_results": {"notes": ["The parameters are for atoms at rest. Velocities are for the γ ray of 77.3 keV. The splitting has the sign of eQVzz, for the ground level's tabulated quadrupole moment Q of +547 mb (Stone, IAEA, INDC(NDS)-0833, 2021). A site's number counts its element's sites in the structure's order.", "At Au1 the isomer shift comes out as +2.40 mm/s.", "At Au2 the isomer shift comes out as +1.79 mm/s.", "By Löwdin's projections in the DFT code, Au1's d orbitals hold 9.68 electrons, and dxy + dx²−y² − (dxz + dyz)/2 − dz² is −0.03, with z along the axis of Vzz; Au2's d orbitals hold 9.71 electrons, and dxy + dx²−y² − (dxz + dyz)/2 − dz² is −0.01, with z along the axis of Vzz. These counts move charge from anions to cations, so they compare only between sites with like neighbours, and to about 0.03 electron. A positive imbalance makes Vzz more positive, but uneven p orbitals, which aren't counted, often outweigh it.", "The isomer shift is against a source in Pt, from the density at the nucleus by a straight line that is fitted to the measured shifts of 12 sites. It misses those by nearly a fifth of their range, so the shift isn't given as a value."]}, "run_times": {"this_property": ["r²SCAN single point with electric field gradients (9 atoms, 2,592 k-points): 69 s on 16 vCPUs (Intel Xeon).", "r²SCAN single point with electric field gradients on a coarser k-mesh as a check (9 atoms, 1,372 k-points): 45 s on 16 vCPUs (Intel Xeon).", "r²SCAN single point (9 atoms, 648 k-points): 18 s on 16 vCPUs (AMD EPYC).", "Together these used 35 vCPU-minutes."]}}